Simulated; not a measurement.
{"formula": "LiCl", "space_group": "Fm-3m", "property": "relaxed structure and ground state", "method": {"name": "BEEF-vdW", "program": "VASP 6.6.1", "in_general": "The crystal is relaxed with density functional theory in VASP, a plane-wave PAW code, using BEEF-vdW, a nonlocal van der Waals functional that was trained on molecules, solids and surfaces, with spin. DFT starts from a learned potential's guess (PET-MAD or PET-OMat) where that lies near the starting structure, and from the starting structure too where the guess goes far. A few collinear magnetic orders are tried wherever a moment survives, and the relaxation keeps the starting symmetry unless such an order lowers it. All this is at 0 K, for perfectly ordered crystals, without zero-point energy, spin–orbit coupling or a Hubbard U. VASP gives the energies, forces and stresses, and our own optimiser moves the atoms and the cell, with the stress corrected for the finite cutoff."}, "structure": {"cell": {"a": 5.149}, "sites": [["Li", "4a", 0, 0, 0], ["Cl", "4b", 0.5, 0.5, 0.5]], "relaxed_in": "BEEF-vdW", "starting_structure": "a measured one from the Crystallography Open Database", "before_relaxation": {"space_group": "Fm-3m", "cell": {"a": 5.143}, "sites": [["Li", "4a", 0, 0, 0], ["Cl", "4b", 0.5, 0.5, 0.5]]}}, "values": {"volume_Å3_per_atom": 17.06, "density_g_per_cm3": 2.06, "formation_energy_eV_per_atom": -1.955, "band_gap_eV": 6.5, "least_direct_gap_eV": 6.5, "magnetic_order": "none"}, "measured": ["Measured at an unlisted temperature: a = 5.143 Å (Physikalische Zeitschrift 24, 209, 1923; COD 1010326). Cells that old were often given in kX units, and so may be 0.2% too short. The relaxed volume is 0.3% larger."], "notes_on_the_results": {"notes": ["Relaxed LiCl: space group Fm-3m, 2 atoms in the primitive cell, 17.06 Å³ per atom, 2.06 g/cm³", "Neighbours: Li has 6 Cl at 2.57 Å [LiCl₆ octahedron]. Cl has 6 Li at 2.57 Å. The shortest Li–Li distance is 3.64 Å.", "Formation energy: −1.955 eV per atom, from bcc Li (space group Im-3m) and Cl₂ molecules.", "Magnetism: no moments survive from a start with parallel spins.", "Band gap (BEEF-vdW): 6.50 eV, direct, at Γ. The valence bands are as high at a point near k = (0.12, 0.12, 0), to within 0.01 eV. Here k is in the reciprocal axes of the conventional cell."]}, "run_times": {"this_calculation": ["VASP, BEEF-vdW single point, 2 runs (2 atoms): 7 s (8×8×8 k-mesh) and 24 s (5×5×5 k-mesh, spin-polarised, light settings) on 16 vCPUs (AMD EPYC).", "The learned potential PET-OMat, finite-difference Hessian to precondition DFT's relaxation (2 atoms): 10 s on 4 vCPUs (AMD EPYC).", "VASP, BEEF-vdW relaxation (2 atoms, 5×5×5 k-mesh, 3 steps): 18 s on 16 vCPUs (AMD EPYC).", "VASP, BEEF-vdW single point with band energies (2 atoms, 7×7×7 k-mesh, bands at 77 k-points): 14 s on 16 vCPUs (AMD EPYC).", "Together these used 17 vCPU-minutes."]}}